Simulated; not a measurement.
{"formula": "NbRhPd2", "space_group": "I4/mmm", "property": "optical response and colour of a metal", "method": {"name": "r²SCAN", "program": "dft", "known_error": "In our tests on 21 metals, its reflectance near 633 nm missed the measured one by 4 percentage points in the median, but by 19 to 28 in copper, TiN and AuAl₂, and in an earlier test by 38 in VN."}, "notes": ["The spectrum is that of independent particles, without local fields or spin–orbit coupling. The free electrons' damping isn't calculated, but taken as 0.1 eV. The transitions between bands are smeared by 0.1 eV, and their lifetimes, which would smooth peaks and dips, are left out.", "A reflectance is a flat surface's at normal incidence, and the colour is that of its mirror reflection in daylight. They and ε are means over polarisations. The film is free-standing and has that mean ε, and the sunlight is AM1.5G. The sphere is far smaller than the wavelength, and a value for a range is a mean over photon energy.", "The lowest plasmon is taken as the first energy at which ε₁ rises through zero with an ε₂ under 2, or under 5 if that zero is sharp. The strongest peak of energy loss can lie far higher. Over 8 eV ε₁ often grazes zero, so the plasmon can be many eV wide, and another zero could have counted. Its energy hasn't been tested against measurement."], "values": {"unscreened_plasma_energy_of_free_electrons_eV": 3.54, "least_unscreened_plasma_energy_over_polarisations_eV": 3.47, "polarisation_of_plasmon_and_onset": "none, as they are those of the mean ε", "lowest_plasmon_eV": 9.38, "interband_onset_eV": null, "reflectance_percent": {"450 nm": 65, "550 nm": 62, "633 nm": 62, "650 nm": 61}, "permittivity_at_633_nm": {"ε1": 19, "ε2": 47}, "interband_ε2": {"0.5 eV": 57, "0.75 eV": 37, "1 eV": 34, "1.25 eV": 37, "1.5 eV": 30, "2 eV": 48, "3 eV": 35, "5 eV": 7.4}, "colour_CIELAB": {"L*": 83, "a*": 0, "b*": -2, "C*": 2}, "sunlight_absorbed_by_an_opaque_piece_percent": 38, "daylight_through_a_10_nm_film_percent": 9, "width_of_hyperbolic_range_eV": 0.0, "absorption_of_a_small_sphere_in_water_um2_per_um3": {"400 to 700 nm": 6.3, "700 to 1350 nm": 2.9}, "mean_interband_ε2_from_800_to_2500_nm": 37}, "structure": {"cell": {"a": 3.85, "c": 8.106}, "sites": [["Nb", "2a", 0, 0, 0], ["Rh", "2b", 0, 0, 0.5], ["Pd", "4d", 0, 0.5, 0.25]], "relaxed_in": "r²SCAN", "starting_structure": "a calculated one from the Alexandria database"}, "ground_state": {"method": "r²SCAN", "program": "dft", "energy_above_hull_meV_per_atom": 66, "magnetic_order": "none"}, "notes_on_the_results": {"notes": ["The free electrons' plasma energy is 3.54 eV (3.5 across c and 3.7 along c). The mean ε₁ first rises through zero at 0.65 eV, but with an ε₂ of 46 that is too damped to count as a plasmon. The lowest zero that is sharp, or has little loss, is the plasmon at 9.38 eV.", "Up to 8 eV, the mean ε₂ of the transitions between bands has a local peak of 47 at 2.0 eV. It is already over 1 at 0.3 eV, the lowest energy that is looked at, so no onset is given. A clear window, in which it stays under 1 just above the plasmon, is looked for only where the plasmon lies under 5 eV.", "At 633 nm, by axis, ε is 25 + 57i across c and 8.4 + 28i along c. Depending on the polarisation, it reflects 65% across c and 55% along c, a contrast of 10 points.", "The absorption of a small sphere of it in water has no strong, clear peak between 0.5 and 5 eV, but rises to 61 μm² per μm³ by 5 eV. The sphere's plasmon needs ε₁ near −3.5 and a small ε₂.", "From 2.33 eV to 2.92 eV, ε₁ is negative for one polarisation and positive for another, and that is the widest of several such stretches. But to count as hyperbolic it has to be larger in size than ε₂ in both, and no such range is 0.05 eV wide. Within that stretch it comes nearest at 2.73 eV, where ε is −5.3 + 40i across c and 4.5 + 35i along c."]}, "run_times": {"this_property": ["r²SCAN single point with independent-particle optics (4 atoms, 972 k-points, 486-point k-mesh for the optics, 74 bands, k·p interpolation between the k-points): 43 s on 4 vCPUs (Intel Xeon)."]}}